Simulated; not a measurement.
{"material": "amorphous Sc₀.₆Mg₀.₄O₁.₃ on InGaSb₂", "family": "amorphous insulators on silicon, germanium and other cubic channels", "design": {"channel": "InGaSb2", "host": "Sc", "guest": "Mg", "share": 0.4, "nitrogen": 0}, "what": "one periodic stack of amorphous Sc₀.₆Mg₀.₄O₁.₃ and InGaSb₂(001), with two interfaces", "formula": "Ga24In24Mg32Sc48O116Sb40", "method": "A stack is periodic, with two abrupt interfaces on InGaSb₂(001), and has no native oxide, interlayer, hydrogen or fixed charge. Both of the channel's faces end in Ga and In. The insulator has just enough extra anions to take the electrons of the faces' cut bonds. The channel is an unstrained, ordered cell of eight atoms, and not a random alloy. The insulator was melted and quenched between the faces by the learned potential PET-MAD, with every mass set to 25 u, under restraints that keep the channel whole, its back bonds free of anions, the anions apart and the film unpolarised. Then r²SCAN relaxed it for up to about eight steps at one k-point, with the channel's inner planes held, and lined up the two sides by the potentials at their atoms. The insulator's edges are medians over 6 cells of the glass alone, which PET-MAD quenched and r²SCAN relaxed. They are from PBE0 with 1/ε∞ of exact exchange, in one snapshot of PET-MAD's zero-point and 300 K vibrations. The channel's edges are HSE06's at r²SCAN's lattice, with the valence edge raised as spin–orbit coupling raises r²SCAN's. The code is our DFT code, but for the channel's lattice and spin–orbit shift and the glass's ε∞, which are VASP's.", "check_against_measurements": {"summary": "This method failed its check, against internal photoemission from one group on 12 channels and photoemission from seven groups on silicon. Between channels, a change in the insulator's conduction edge over the channel's valence edge was 0.68 eV off (root mean square), where 0.5 was allowed and predicting no change gives 0.70. A change of insulator was 0.69 eV off for electrons, against 0.64, and 0.87 for holes, against 0.92. Without silica, both were about twice as far off as predicting no change. Against internal photoemission, the conduction edges of insulators other than silica lay 0.5 eV too low on silicon, on average, and 0.5 eV too high on germanium. Barriers for holes were 0.7 eV too high on average, and Al₂O₃'s and HfO₂'s on silicon 0.9 to 2.3 eV too high. Nine of the alloy channels weren't compared, SiGe among them. The channel's gap, which the barrier for electrons subtracts, is unchecked, as are the density, the permittivity and the bonds.", "properties": {}}, "caveats": ["The potential feels no long-range field, and it sets where the ions near the interface end up, and so the interface's dipole. Melting eight pairs again in r²SCAN moved their mean barriers by up to 0.7 eV, and the standard errors leave that out.", "A stack has a gap if r²SCAN gives it over 0.3 eV at its one k-point. The others are averaged in, and the mean is unsound if they are the majority.", "By our own rule, a cell is partly crystallised if its cations' strongest Bragg peak is over half a perfect crystal's. Glassy ones have 0.15 to 0.4 of it, and some lie between.", "The hybrid's gaps of these glasses can miss those of real films by about 2 eV either way. Silica's is 9.9 eV against a measured 8.9 (Afanas'ev and Stesmans, 2000)."], "caution": "Some of these results are doubtful; see the notes after them.", "this_stack": {"electron_barrier_ev": 3.233, "hole_barrier_ev": 2.7, "r2scan_gap_at_one_k_point_ev": 1.087}, "mean_of_all_stacks": {"electron_barrier_ev": 3.097, "hole_barrier_ev": 2.835, "percent_with_a_gap": 100.0}, "partly_crystallised": false, "strongest_bragg_peak_of_the_cations": 0.291, "mean_atom_of_the_channel_faces": {"bonds_to_insulator_anions": 2.0, "bonds_to_insulator_cations": 0.625, "bonds_along_the_face": 0.0, "share_with_under_four_bonds": 0.188}, "largest_force_left_ev_angstrom": 0.36, "quench_ps": 14.7, "structure_from_learned_potential": {"lattice_angstrom": [[12.697, 0.0, 0.0], [0.0, 12.697, 0.0], [0.0, 0.0, 33.672]], "sites_fractional": [["Ga", 0.0469, 0.0282, 0.4804], ["In", 0.245, 0.2397, 0.4701], ["Ga", 0.9671, 0.49, 0.465], ["In", 0.2466, 0.7746, 0.4752], ["Ga", 0.5374, 0.0467, 0.4667], ["In", 0.7491, 0.2335, 0.4745], ["Ga", 0.4951, 0.5335, 0.4599], ["In", 0.7081, 0.7394, 0.4891], ["Sb", 0.1141, 0.3772, 0.4268], ["Sb", 0.3924, 0.138, 0.4204], ["Sb", 0.11, 0.8818, 0.4257], ["Sb", 0.3677, 0.6493, 0.4193], ["Sb", 0.6167, 0.3766, 0.4273], ["Sb", 0.9017, 0.1267, 0.4303], ["Sb", 0.6248, 0.8797, 0.428], ["Sb", 0.868, 0.6452, 0.4297], ["Ga", 0.002, 0.2516, 0.3775], ["In", 0.2528, 0.0003, 0.3784], ["Ga", 0.9982, 0.7497, 0.3784], ["In", 0.248, 0.5013, 0.3772], ["Ga", 0.5079, 0.2587, 0.3753], ["In", 0.7585, 0.0044, 0.3799], ["Ga", 0.5063, 0.7596, 0.377], ["In", 0.7519, 0.5032, 0.3792], ["Sb", 0.1164, 0.125, 0.33], ["Sb", 0.3836, 0.375, 0.33], ["Sb", 0.1164, 0.625, 0.33], ["Sb", 0.3836, 0.875, 0.33], ["Sb", 0.6164, 0.125, 0.33], ["Sb", 0.8836, 0.375, 0.33], ["Sb", 0.6164, 0.625, 0.33], ["Sb", 0.8836, 0.875, 0.33], ["Ga", 0.0, 0.0, 0.2828], ["In", 0.25, 0.25, 0.2828], ["Ga", 0.0, 0.5, 0.2828], ["In", 0.25, 0.75, 0.2828], ["Ga", 0.5, 0.0, 0.2828], ["In", 0.75, 0.25, 0.2828], ["Ga", 0.5, 0.5, 0.2828], ["In", 0.75, 0.75, 0.2828], ["Sb", 0.1164, 0.375, 0.2357], ["Sb", 0.3836, 0.125, 0.2357], ["Sb", 0.1164, 0.875, 0.2357], ["Sb", 0.3836, 0.625, 0.2357], ["Sb", 0.6164, 0.375, 0.2357], ["Sb", 0.8836, 0.125, 0.2357], ["Sb", 0.6164, 0.875, 0.2357], ["Sb", 0.8836, 0.625, 0.2357], ["Ga", 0.0, 0.25, 0.1885], ["In", 0.25, 0.0, 0.1885], ["Ga", 0.0, 0.75, 0.1885], ["In", 0.25, 0.5, 0.1885], ["Ga", 0.5, 0.25, 0.1885], ["In", 0.75, 0.0, 0.1885], ["Ga", 0.5, 0.75, 0.1885], ["In", 0.75, 0.5, 0.1885], ["Sb", 0.1164, 0.125, 0.1414], ["Sb", 0.3836, 0.375, 0.1414], ["Sb", 0.1164, 0.625, 0.1414], ["Sb", 0.3836, 0.875, 0.1414], ["Sb", 0.6164, 0.125, 0.1414], ["Sb", 0.8836, 0.375, 0.1414], ["Sb", 0.6164, 0.625, 0.1414], ["Sb", 0.8836, 0.875, 0.1414], ["Ga", 0.0032, 0.9953, 0.0924], ["In", 0.2557, 0.2442, 0.092], ["Ga", 0.0021, 0.5052, 0.0914], ["In", 0.2414, 0.7597, 0.0932], ["Ga", 0.4943, 0.0059, 0.094], ["In", 0.7542, 0.243, 0.0943], ["Ga", 0.5016, 0.4956, 0.0943], ["In", 0.7647, 0.7411, 0.09], ["Sb", 0.1168, 0.3737, 0.0459], ["Sb", 0.398, 0.1351, 0.0395], ["Sb", 0.0993, 0.8638, 0.0417], ["Sb", 0.3841, 0.6251, 0.0504], ["Sb", 0.6227, 0.3679, 0.0473], ["Sb", 0.8764, 0.1173, 0.0439], ["Sb", 0.6221, 0.883, 0.052], ["Sb", 0.905, 0.6287, 0.0352], ["Ga", 0.9736, 0.2687, 0.0022], ["In", 0.2435, 0.0011, 0.0084], ["Ga", 0.9852, 0.713, 0.9598], ["In", 0.254, 0.5047, 0.0013], ["Ga", 0.5467, 0.2579, 0.9868], ["In", 0.7058, 0.0265, 0.9957], ["Ga", 0.5436, 0.7194, 0.014], ["In", 0.7694, 0.4764, 0.0007], ["O", 0.2338, 0.5473, 0.6578], ["Sc", 0.4862, 0.7695, 0.6119], ["O", 0.2326, 0.0879, 0.8747], ["O", 0.0087, 0.6812, 0.668], ["Mg", 0.9281, 0.8202, 0.6802], ["Mg", 0.6896, 0.0924, 0.795], ["Mg", 0.0299, 0.3568, 0.8518], ["O", 0.6429, 0.8298, 0.6285], ["O", 0.2688, 0.6105, 0.8612], ["Mg", 0.198, 0.0179, 0.5408], ["O", 0.1069, 0.4996, 0.722], ["Sc", 0.3449, 0.4464, 0.6389], ["O", 0.1687, 0.1053, 0.4909], ["O", 0.5923, 0.6506, 0.6005], ["Sc", 0.6121, 0.9926, 0.6294], ["Sc", 0.1644, 0.5401, 0.8193], ["O", 0.0485, 0.0072, 0.8896], ["O", 0.4166, 0.4299, 0.8747], ["O", 0.1203, 0.4711, 0.8731], ["O", 0.5732, 0.9808, 0.694], ["O", 0.0882, 0.2872, 0.5787], ["O", 0.802, 0.585, 0.8508], ["Mg", 0.9114, 0.9562, 0.5645], ["O", 0.2427, 0.6962, 0.7181], ["Mg", 0.0603, 0.2134, 0.6283], ["Sc", 0.9206, 0.0787, 0.8531], ["O", 0.9451, 0.8989, 0.6243], ["O", 0.5063, 0.4263, 0.6466], ["Mg", 0.1245, 0.587, 0.9149], ["Sc", 0.1016, 0.3619, 0.7606], ["O", 0.7128, 0.1457, 0.739], ["O", 0.4693, 0.0315, 0.5142], ["O", 0.6498, 0.0427, 0.577], ["Sc", 0.3987, 0.7413, 0.7098], ["O", 0.6439, 0.6134, 0.0059], ["Mg", 0.5469, 0.89, 0.74], ["O", 0.83, 0.9551, 0.8674], ["Mg", 0.2128, 0.7103, 0.659], ["Mg", 0.4084, 0.1572, 0.5376], ["O", 0.3506, 0.4478, 0.5791], ["Sc", 0.7327, 0.9981, 0.7146], ["Mg", 0.6729, 0.7226, 0.673], ["O", 0.6292, 0.5048, 0.7306], ["O", 0.6322, 0.3784, 0.8634], ["Mg", 0.2585, 0.4301, 0.8959], ["Mg", 0.9493, 0.3147, 0.6909], ["Mg", 0.836, 0.247, 0.7609], ["O", 0.4871, 0.3581, 0.7635], ["Mg", 0.3343, 0.3215, 0.7647], ["Sc", 0.758, 0.4544, 0.5415], ["Sc", 0.1533, 0.9894, 0.8349], ["Sc", 0.5214, 0.2598, 0.628], ["Sc", 0.4276, 0.5916, 0.861], ["Sc", 0.7476, 0.2886, 0.8432], ["O", 0.0762, 0.0646, 0.646], ["O", 0.3393, 0.3956, 0.7017], ["O", 0.7298, 0.6287, 0.5374], ["Sc", 0.6566, 0.6466, 0.847], ["Sc", 0.9041, 0.0524, 0.646], ["O", 0.7872, 0.7867, 0.7026], ["O", 0.8762, 0.0956, 0.5875], ["O", 0.6816, 0.6989, 0.7897], ["Sc", 0.0005, 0.6126, 0.7197], ["O", 0.9545, 0.8489, 0.9445], ["O", 0.4255, 0.5799, 0.7289], ["O", 0.822, 0.1585, 0.8135], ["Sc", 0.845, 0.5232, 0.9035], ["O", 0.11, 0.9931, 0.7403], ["O", 0.8936, 0.9788, 0.7071], ["Sc", 0.2657, 0.5341, 0.7241], ["O", 0.7716, 0.1877, 0.8951], ["O", 0.0142, 0.0375, 0.8075], ["O", 0.965, 0.5932, 0.9287], ["O", 0.86, 0.6782, 0.6048], ["Sc", 0.8679, 0.5029, 0.8046], ["O", 0.608, 0.224, 0.8107], ["Mg", 0.4666, 0.3869, 0.544], ["O", 0.7188, 0.4942, 0.9391], ["Mg", 0.5685, 0.227, 0.7529], ["Sc", 0.2634, 0.7862, 0.5673], ["O", 0.1237, 0.7301, 0.9402], ["O", 0.3958, 0.989, 0.8336], ["O", 0.235, 0.5099, 0.9436], ["O", 0.5621, 0.7419, 0.7172], ["O", 0.2259, 0.9399, 0.5914], ["O", 0.5899, 0.8112, 0.5339], ["O", 0.881, 0.3834, 0.8777], ["O", 0.4201, 0.7442, 0.8341], ["Sc", 0.5503, 0.6202, 0.5417], ["Sc", 0.2435, 0.217, 0.839], ["O", 0.0181, 0.4681, 0.8025], ["O", 0.3066, 0.0877, 0.6761], ["O", 0.0994, 0.3197, 0.6674], ["O", 0.6779, 0.2571, 0.6233], ["O", 0.5875, 0.6269, 0.4814], ["O", 0.6184, 0.0194, 0.8434], ["O", 0.0021, 0.7857, 0.7381], ["O", 0.1472, 0.7509, 0.606], ["Sc", 0.7758, 0.4791, 0.711], ["Sc", 0.2603, 0.7599, 0.8335], ["O", 0.3757, 0.7435, 0.6519], ["O", 0.4864, 0.1037, 0.635], ["O", 0.6033, 0.4664, 0.5593], ["Mg", 0.5766, 0.4385, 0.9117], ["O", 0.4014, 0.6982, 0.5642], ["O", 0.2522, 0.2757, 0.8981], ["Sc", 0.3319, 0.9812, 0.897], ["O", 0.4902, 0.1486, 0.889], ["O", 0.2287, 0.0947, 0.7995], ["O", 0.5607, 0.5961, 0.8958], ["O", 0.4619, 0.1041, 0.7599], ["O", 0.3924, 0.8791, 0.7406], ["O", 0.3371, 0.2867, 0.5183], ["Sc", 0.5135, 0.3786, 0.8244], ["O", 0.4712, 0.91, 0.9031], ["O", 0.5076, 0.2485, 0.5661], ["Sc", 0.1079, 0.8845, 0.9243], ["Mg", 0.015, 0.6803, 0.6093], ["Sc", 0.6397, 0.0952, 0.9046], ["O", 0.3074, 0.296, 0.6288], ["O", 0.0035, 0.2112, 0.8795], ["O", 0.6393, 0.8028, 0.8597], ["O", 0.2184, 0.997, 0.9466], ["Sc", 0.8192, 0.2425, 0.5972], ["Mg", 0.2427, 0.2682, 0.6835], ["O", 0.67, 0.944, 0.7704], ["Mg", 0.411, 0.2771, 0.9032], ["O", 0.1724, 0.4443, 0.5367], ["Sc", 0.4975, 0.4253, 0.71], ["O", 0.4416, 0.9164, 0.5954], ["O", 0.12, 0.281, 0.8131], ["Mg", 0.4503, 0.8923, 0.5363], ["Sc", 0.6439, 0.6427, 0.9471], ["Sc", 0.2481, 0.3032, 0.5712], ["O", 0.7917, 0.3268, 0.7082], ["O", 0.0393, 0.9743, 0.5308], ["Sc", 0.8694, 0.5352, 0.63], ["O", 0.1656, 0.8665, 0.6783], ["O", 0.7468, 0.2835, 0.5349], ["Sc", 0.5006, 0.8781, 0.8476], ["O", 0.9282, 0.4803, 0.6826], ["O", 0.2881, 0.1303, 0.5712], ["O", 0.2109, 0.68, 0.5245], ["O", 0.4976, 0.3376, 0.9462], ["Sc", 0.0324, 0.4248, 0.56], ["Mg", 0.8223, 0.8745, 0.9178], ["O", 0.9194, 0.452, 0.5135], ["O", 0.7951, 0.3733, 0.7943], ["Mg", 0.1064, 0.1454, 0.7684], ["O", 0.0219, 0.2011, 0.9567], ["Sc", 0.5628, 0.618, 0.76], ["O", 0.2104, 0.2511, 0.7403], ["O", 0.8605, 0.5865, 0.7516], ["O", 0.5331, 0.7525, 0.9613], ["O", 0.657, 0.1026, 0.4936], ["O", 0.9078, 0.2216, 0.6465], ["Sc", 0.809, 0.7437, 0.7579], ["Sc", 0.3419, 0.0385, 0.6159], ["Mg", 0.334, 0.9913, 0.7778], ["O", 0.2485, 0.4534, 0.7792], ["Sc", 0.2905, 0.547, 0.5378], ["O", 0.8343, 0.4176, 0.5904], ["Sc", 0.1624, 0.8152, 0.7445], ["O", 0.2212, 0.8712, 0.8774], ["Sc", 0.4832, 0.1251, 0.8291], ["Mg", 0.7097, 0.2154, 0.6811], ["O", 0.7403, 0.7434, 0.9255], ["Sc", 0.8946, 0.2655, 0.9207], ["O", 0.2969, 0.8816, 0.5194], ["Mg", 0.6024, 0.8455, 0.9242], ["O", 0.2187, 0.8809, 0.796], ["O", 0.1618, 0.6822, 0.7953], ["Sc", 0.1187, 0.1431, 0.9138], ["O", 0.6204, 0.1462, 0.9659], ["Sc", 0.4596, 0.0933, 0.6982], ["Sc", 0.736, 0.8953, 0.827], ["O", 0.5426, 0.2424, 0.6936], ["Sc", 0.9683, 0.9442, 0.7586], ["O", 0.9869, 0.2567, 0.7448], ["O", 0.7267, 0.555, 0.6591], ["Sc", 0.7357, 0.7479, 0.5811], ["O", 0.3885, 0.2613, 0.8227], ["O", 0.8742, 0.349, 0.9733], ["O", 0.5333, 0.5513, 0.8166], ["O", 0.6982, 0.9657, 0.9365], ["Mg", 0.1721, 0.0219, 0.6905], ["Mg", 0.0929, 0.4735, 0.6598], ["O", 0.0261, 0.5223, 0.6065], ["O", 0.7969, 0.8628, 0.5444], ["Mg", 0.6733, 0.9506, 0.534], ["Sc", 0.1058, 0.9057, 0.6265], ["Mg", 0.6349, 0.1741, 0.5501], ["Mg", 0.6168, 0.5065, 0.6192], ["O", 0.4295, 0.5117, 0.5093], ["O", 0.8588, 0.8597, 0.7913], ["O", 0.7422, 0.0632, 0.6596]]}, "structure_after_r2scan": {"lattice_angstrom": [[12.697, 0.0, 0.0], [0.0, 12.697, 0.0], [0.0, 0.0, 33.672]], "sites_fractional": [["Ga", 0.0481, 0.0157, 0.4821], ["In", 0.2355, 0.2302, 0.4693], ["Ga", 0.9701, 0.4793, 0.4672], ["In", 0.2529, 0.7636, 0.4749], ["Ga", 0.533, 0.0325, 0.4671], ["In", 0.7446, 0.2252, 0.4744], ["Ga", 0.4944, 0.5257, 0.4614], ["In", 0.712, 0.7286, 0.4899], ["Sb", 0.1106, 0.369, 0.4252], ["Sb", 0.3912, 0.1332, 0.4216], ["Sb", 0.1112, 0.8736, 0.4269], ["Sb", 0.3722, 0.6432, 0.4189], ["Sb", 0.6152, 0.3712, 0.428], ["Sb", 0.9017, 0.1217, 0.4316], ["Sb", 0.6241, 0.8705, 0.4287], ["Sb", 0.8736, 0.6397, 0.4319], ["Ga", 0.9973, 0.2466, 0.3769], ["In", 0.2508, 0.9973, 0.3793], ["Ga", 0.9968, 0.7478, 0.3786], ["In", 0.2458, 0.4987, 0.3775], ["Ga", 0.5046, 0.2553, 0.3756], ["In", 0.7559, 0.0007, 0.3811], ["Ga", 0.5063, 0.7581, 0.3764], ["In", 0.7516, 0.5022, 0.3809], ["Sb", 0.1164, 0.125, 0.33], ["Sb", 0.3836, 0.375, 0.33], ["Sb", 0.1164, 0.625, 0.33], ["Sb", 0.3836, 0.875, 0.33], ["Sb", 0.6164, 0.125, 0.33], ["Sb", 0.8836, 0.375, 0.33], ["Sb", 0.6164, 0.625, 0.33], ["Sb", 0.8836, 0.875, 0.33], ["Ga", 0.0, 0.0, 0.2828], ["In", 0.25, 0.25, 0.2828], ["Ga", 0.0, 0.5, 0.2828], ["In", 0.25, 0.75, 0.2828], ["Ga", 0.5, 0.0, 0.2828], ["In", 0.75, 0.25, 0.2828], ["Ga", 0.5, 0.5, 0.2828], ["In", 0.75, 0.75, 0.2828], ["Sb", 0.1164, 0.375, 0.2357], ["Sb", 0.3836, 0.125, 0.2357], ["Sb", 0.1164, 0.875, 0.2357], ["Sb", 0.3836, 0.625, 0.2357], ["Sb", 0.6164, 0.375, 0.2357], ["Sb", 0.8836, 0.125, 0.2357], ["Sb", 0.6164, 0.875, 0.2357], ["Sb", 0.8836, 0.625, 0.2357], ["Ga", 0.0, 0.25, 0.1885], ["In", 0.25, 0.0, 0.1885], ["Ga", 0.0, 0.75, 0.1885], ["In", 0.25, 0.5, 0.1885], ["Ga", 0.5, 0.25, 0.1885], ["In", 0.75, 0.0, 0.1885], ["Ga", 0.5, 0.75, 0.1885], ["In", 0.75, 0.5, 0.1885], ["Sb", 0.1164, 0.125, 0.1414], ["Sb", 0.3836, 0.375, 0.1414], ["Sb", 0.1164, 0.625, 0.1414], ["Sb", 0.3836, 0.875, 0.1414], ["Sb", 0.6164, 0.125, 0.1414], ["Sb", 0.8836, 0.375, 0.1414], ["Sb", 0.6164, 0.625, 0.1414], ["Sb", 0.8836, 0.875, 0.1414], ["Ga", 0.0025, 0.9959, 0.093], ["In", 0.2529, 0.2463, 0.0918], ["Ga", 0.9999, 0.5057, 0.0913], ["In", 0.2399, 0.7604, 0.0937], ["Ga", 0.4956, 0.0043, 0.0937], ["In", 0.7523, 0.2448, 0.0945], ["Ga", 0.5016, 0.4946, 0.0949], ["In", 0.7614, 0.7444, 0.0895], ["Sb", 0.1112, 0.3729, 0.0453], ["Sb", 0.3936, 0.1335, 0.0393], ["Sb", 0.0931, 0.8603, 0.0426], ["Sb", 0.3772, 0.6192, 0.052], ["Sb", 0.6172, 0.367, 0.0475], ["Sb", 0.8769, 0.1197, 0.0445], ["Sb", 0.6173, 0.8814, 0.0494], ["Sb", 0.8982, 0.6266, 0.036], ["Ga", 0.9684, 0.2708, 0.0006], ["In", 0.2377, 0.998, 0.0091], ["Ga", 0.9743, 0.7082, 0.9603], ["In", 0.2497, 0.5015, 0.0011], ["Ga", 0.5336, 0.2569, 0.988], ["In", 0.7052, 0.0385, 0.9982], ["Ga", 0.5336, 0.7094, 0.0154], ["In", 0.7596, 0.4774, 0.0], ["O", 0.2263, 0.5383, 0.6579], ["Sc", 0.4886, 0.766, 0.6154], ["O", 0.2273, 0.0793, 0.8755], ["O", 0.0224, 0.6658, 0.6662], ["Mg", 0.9363, 0.8065, 0.6788], ["Mg", 0.681, 0.0841, 0.7943], ["Mg", 0.0232, 0.3462, 0.8519], ["O", 0.6503, 0.8242, 0.6283], ["O", 0.2631, 0.5956, 0.8597], ["Mg", 0.205, 0.9999, 0.54], ["O", 0.0992, 0.4869, 0.7221], ["Sc", 0.3327, 0.4373, 0.637], ["O", 0.1691, 0.0934, 0.492], ["O", 0.5905, 0.6445, 0.6028], ["Sc", 0.6081, 0.9859, 0.6276], ["Sc", 0.1549, 0.5309, 0.8191], ["O", 0.0429, 0.9983, 0.8899], ["O", 0.4116, 0.4217, 0.8748], ["O", 0.1085, 0.4644, 0.8737], ["O", 0.5702, 0.9702, 0.6935], ["O", 0.0893, 0.2796, 0.5776], ["O", 0.7958, 0.5728, 0.8518], ["Mg", 0.9116, 0.9455, 0.5639], ["O", 0.2361, 0.6876, 0.7186], ["Mg", 0.0508, 0.2048, 0.6264], ["Sc", 0.9161, 0.069, 0.8527], ["O", 0.9408, 0.8895, 0.6229], ["O", 0.4921, 0.4193, 0.644], ["Mg", 0.1088, 0.5759, 0.9168], ["Sc", 0.0933, 0.3502, 0.761], ["O", 0.7037, 0.1411, 0.7386], ["O", 0.4687, 0.0189, 0.5157], ["O", 0.6559, 0.0411, 0.5766], ["Sc", 0.3925, 0.7301, 0.7085], ["O", 0.6369, 0.6106, 0.0045], ["Mg", 0.5483, 0.8734, 0.7386], ["O", 0.8234, 0.9491, 0.8685], ["Mg", 0.1935, 0.7023, 0.6596], ["Mg", 0.401, 0.1478, 0.5343], ["O", 0.3191, 0.4335, 0.5765], ["Sc", 0.7259, 0.9972, 0.7136], ["Mg", 0.6764, 0.706, 0.67], ["O", 0.621, 0.4851, 0.7269], ["O", 0.6266, 0.3746, 0.8621], ["Mg", 0.2509, 0.427, 0.8947], ["Mg", 0.9439, 0.3047, 0.6897], ["Mg", 0.8301, 0.2382, 0.7604], ["O", 0.4772, 0.3498, 0.7632], ["Mg", 0.3258, 0.3132, 0.7652], ["Sc", 0.7481, 0.4411, 0.5404], ["Sc", 0.1489, 0.979, 0.8353], ["Sc", 0.5111, 0.2529, 0.6276], ["Sc", 0.4227, 0.5838, 0.8601], ["Sc", 0.7391, 0.2784, 0.8428], ["O", 0.0723, 0.0564, 0.645], ["O", 0.3287, 0.3863, 0.7006], ["O", 0.7264, 0.6172, 0.539], ["Sc", 0.6507, 0.6319, 0.8419], ["Sc", 0.8997, 0.0419, 0.645], ["O", 0.7994, 0.7488, 0.6995], ["O", 0.8771, 0.0848, 0.5867], ["O", 0.6833, 0.6674, 0.784], ["Sc", 0.9933, 0.5982, 0.7173], ["O", 0.9442, 0.8435, 0.9449], ["O", 0.4175, 0.5699, 0.7264], ["O", 0.815, 0.1465, 0.8131], ["Sc", 0.8369, 0.5081, 0.9038], ["O", 0.106, 0.976, 0.741], ["O", 0.885, 0.9636, 0.7068], ["Sc", 0.2585, 0.5239, 0.7231], ["O", 0.7609, 0.1814, 0.8952], ["O", 0.0093, 0.0238, 0.8074], ["O", 0.9504, 0.5864, 0.9307], ["O", 0.8566, 0.6668, 0.6059], ["Sc", 0.8613, 0.4915, 0.805], ["O", 0.6006, 0.2158, 0.8109], ["Mg", 0.456, 0.3821, 0.5447], ["O", 0.7088, 0.4939, 0.9388], ["Mg", 0.5599, 0.2197, 0.753], ["Sc", 0.2642, 0.7699, 0.5672], ["O", 0.1121, 0.7214, 0.9403], ["O", 0.3924, 0.9768, 0.8366], ["O", 0.2259, 0.5037, 0.9435], ["O", 0.5601, 0.7277, 0.7133], ["O", 0.2355, 0.924, 0.5918], ["O", 0.5986, 0.8036, 0.5341], ["O", 0.8736, 0.3707, 0.8773], ["O", 0.4127, 0.741, 0.8416], ["Sc", 0.5479, 0.6192, 0.543], ["Sc", 0.2376, 0.2073, 0.8393], ["O", 0.0114, 0.4544, 0.803], ["O", 0.3065, 0.0572, 0.6763], ["O", 0.0931, 0.312, 0.6653], ["O", 0.6685, 0.256, 0.6241], ["O", 0.5836, 0.6221, 0.4831], ["O", 0.6117, 0.0111, 0.8433], ["O", 0.9957, 0.768, 0.739], ["O", 0.1403, 0.7413, 0.6026], ["Sc", 0.7711, 0.469, 0.7097], ["Sc", 0.2551, 0.7501, 0.8374], ["O", 0.3661, 0.7394, 0.6508], ["O", 0.4848, 0.0987, 0.6366], ["O", 0.5928, 0.46, 0.5598], ["Mg", 0.5691, 0.4329, 0.9106], ["O", 0.4169, 0.7181, 0.5639], ["O", 0.2432, 0.2702, 0.8978], ["Sc", 0.3264, 0.9739, 0.8979], ["O", 0.4835, 0.1468, 0.8888], ["O", 0.2261, 0.0822, 0.8003], ["O", 0.5565, 0.5894, 0.8932], ["O", 0.4583, 0.0932, 0.7606], ["O", 0.3946, 0.8625, 0.7428], ["O", 0.3221, 0.2795, 0.5185], ["Sc", 0.5053, 0.3706, 0.8238], ["O", 0.4748, 0.9169, 0.9081], ["O", 0.4959, 0.2407, 0.565], ["Sc", 0.0994, 0.878, 0.9251], ["Mg", 0.0118, 0.6657, 0.6073], ["Sc", 0.6297, 0.091, 0.9055], ["O", 0.3105, 0.279, 0.6303], ["O", 0.9962, 0.2006, 0.8796], ["O", 0.6389, 0.7872, 0.85], ["O", 0.2104, 0.9909, 0.9474], ["Sc", 0.8059, 0.2264, 0.5964], ["Mg", 0.2325, 0.2642, 0.6838], ["O", 0.6703, 0.9354, 0.7686], ["Mg", 0.4026, 0.2733, 0.9033], ["O", 0.1268, 0.4488, 0.5213], ["Sc", 0.4883, 0.4082, 0.7077], ["O", 0.4601, 0.9174, 0.5989], ["O", 0.1133, 0.2691, 0.8135], ["Mg", 0.4534, 0.8756, 0.539], ["Sc", 0.628, 0.6433, 0.9449], ["Sc", 0.2467, 0.2745, 0.5745], ["O", 0.7902, 0.3175, 0.708], ["O", 0.0439, 0.9611, 0.5327], ["Sc", 0.8619, 0.5195, 0.6271], ["O", 0.144, 0.8535, 0.6747], ["O", 0.7346, 0.2721, 0.5349], ["Sc", 0.5032, 0.8713, 0.8531], ["O", 0.923, 0.472, 0.6801], ["O", 0.2886, 0.1154, 0.5712], ["O", 0.2228, 0.6635, 0.5235], ["O", 0.4877, 0.3361, 0.9469], ["Sc", 0.0129, 0.409, 0.5577], ["Mg", 0.8099, 0.8763, 0.9198], ["O", 0.8978, 0.433, 0.51], ["O", 0.7893, 0.3619, 0.7945], ["Mg", 0.1042, 0.1308, 0.7679], ["O", 0.0153, 0.1956, 0.9569], ["Sc", 0.5575, 0.6007, 0.7557], ["O", 0.2041, 0.24, 0.7403], ["O", 0.8593, 0.5675, 0.7512], ["O", 0.5098, 0.7426, 0.9635], ["O", 0.6524, 0.093, 0.4925], ["O", 0.9009, 0.2128, 0.6449], ["Sc", 0.8117, 0.7263, 0.7563], ["Sc", 0.3459, 0.0243, 0.617], ["Mg", 0.3331, 0.9748, 0.7794], ["O", 0.2399, 0.4443, 0.7791], ["Sc", 0.264, 0.5138, 0.5283], ["O", 0.8357, 0.4002, 0.5871], ["Sc", 0.1546, 0.7933, 0.7503], ["O", 0.215, 0.8627, 0.8796], ["Sc", 0.4763, 0.116, 0.8292], ["Mg", 0.7019, 0.2122, 0.6807], ["O", 0.7141, 0.7591, 0.9301], ["Sc", 0.8864, 0.2552, 0.9202], ["O", 0.2969, 0.8704, 0.5196], ["Mg", 0.5881, 0.8573, 0.9404], ["O", 0.2176, 0.8685, 0.7984], ["O", 0.152, 0.6758, 0.7968], ["Sc", 0.1121, 0.1355, 0.9141], ["O", 0.6127, 0.1492, 0.9675], ["Sc", 0.455, 0.0804, 0.6985], ["Sc", 0.735, 0.89, 0.8257], ["O", 0.5333, 0.2393, 0.694], ["Sc", 0.9618, 0.9304, 0.7581], ["O", 0.9812, 0.2449, 0.744], ["O", 0.7216, 0.5365, 0.6566], ["Sc", 0.7359, 0.7419, 0.581], ["O", 0.3811, 0.2527, 0.8225], ["O", 0.868, 0.3477, 0.9713], ["O", 0.5213, 0.5431, 0.814], ["O", 0.6939, 0.9726, 0.9406], ["Mg", 0.1649, 0.0024, 0.6898], ["Mg", 0.0843, 0.4665, 0.6577], ["O", 0.02, 0.5089, 0.6035], ["O", 0.8002, 0.8532, 0.5427], ["Mg", 0.6767, 0.9448, 0.5338], ["Sc", 0.1018, 0.8978, 0.622], ["Mg", 0.6219, 0.1648, 0.5473], ["Mg", 0.6074, 0.497, 0.6188], ["O", 0.4206, 0.5017, 0.5087], ["O", 0.8555, 0.8444, 0.7913], ["O", 0.738, 0.0613, 0.6588]]}, "definitions": "The barrier for holes is the channel's valence edge less the insulator's, and that for electrons is the insulator's conduction edge less the channel's. By our own rule, the glass's valence edge passes over one filled level for every 20 anions, which in oxides usually puts it 0.2 to 0.7 eV under the highest, and with nitrogen can put it further. Its conduction edge passes over up to as many empty levels that are spread over fewer than ten atoms.", "notes_on_the_results": {"caveats": ["The channel has next to no gap in this calculation, and any that the real one has would lower the barrier for electrons."]}, "run_times": ["r²SCAN and HSE06 on the channel's crystal in our DFT code (8 atoms): 296 s on 16 vCPUs (Intel Xeon).", "melt, quench and vibrations of the glass with PET-MAD, 6 runs (115 atoms): 2,374 to 2,617 s each on 4 vCPUs (AMD EPYC).", "r²SCAN relaxation of the glass in our DFT code, 6 runs (115 atoms): 91 to 563 s each on 16 vCPUs (AMD EPYC, Intel Xeon).", "levels of the glass in our DFT code, once with HSE06 and twice with dielectric-dependent PBE0, 6 runs (115 atoms): 310 to 725 s each on 16 vCPUs (AMD EPYC, Intel Xeon).", "melt and quench of the insulator on the channel with PET-MAD, 10 runs (284 atoms): 1,223 to 1,966 s each on 16 vCPUs (AMD EPYC).", "r²SCAN relaxation of the stack in our DFT code, 10 runs (284 atoms): 447 to 1,170 s each on 16 vCPUs (AMD EPYC, Intel Xeon)."]}